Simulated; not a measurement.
{"material": "amorphous SiO₂/largely crystalline HfO₂ with an oxide layer of 50% Sr and 50% Zr, at 10.9×10¹⁴ cations/cm²", "family": "thinner and thicker dipole layers between amorphous silica and largely crystalline hafnia", "design": {"dopant": "Zr", "codopant": "Sr", "share": 50, "cations": 12}, "added_cations_1e14_per_cm2": {"Sr": 5.44, "Zr": 5.44}, "method": "Learned potentials made this structure. NEP89 quenched the two films, and PET-MAD relaxed them, and then, with every mass set to 25 u, melted the middle of the stack at 5000 K, held it at 3200 K for 4.5 ps, cooled it to 1400 K in 9 ps and then to 100 K, and relaxed it. r²SCAN at 500 eV (PAW, Γ point, dipole correction) then relaxed it for up to 12 steps, towards 0.12 eV/Å. Atoms tagged 0 stayed where the potentials put them, and those tagged 2 moved as one body. The undoped stacks' and crystalline oxides' values were calculated beforehand in the DFT code, with the same PAW files. A threshold shift is the vacuum step of a blank, which is the same stack with a layer of HfO₂, less this stack's. The blank's layer has as many cations as this one. What HSE06 adds to the blank is taken from a blank with eight. No cell was tested for whether bonds still join the silica to the hafnia.", "check_against_measurements": "At this dose the method failed its check. With La, Al and Y, mean shifts from the blank were 0.37 V off, where predicting no shift gives 0.29, though the three came out in the measured order. From the stack with no layer, which wasn't the check's zero, they were 0.20 V off. The measured values were interpolated or scaled from other doses, and the other elements and quantities are unchecked at this one. Measured with Sr alone, in other stacks: the most negative of five caps of unknown dose (Kirsch et al., Applied Physics Letters, 2008), whose shifts were 0.25 to 0.6 V in size (Sivasubramani et al., VLSI Symposium 2007). No measured shift was compared for Zr.", "limits": "There is no silicon channel, gate metal or fixed charge, and the layer was put at the interface by hand. The potentials have no explicit long-range electrostatics. PET-MAD's energies favour large dipoles more than r²SCAN's do, so it probably exaggerates differences between layers. The slab's free faces can set its gap. The melt's height is fixed by an assumed volume for each oxide, which the added thickness mostly repeats.", "note": "This is one small glass. Its step scatters from glass to glass by 0.6 to 1.2 V, depending on the layer, so only the mean of many is a prediction. A state's shares are as the DFT code divides it among the atoms, and another division would give other shares.", "zero_of_the_shifts": "The blank only adds HfO₂ to HfO₂, which should shift nothing, yet its vacuum step lies 0.41 ± 0.05 V from that of the stack with no layer, for an unknown cause. So the zero of these shifts is unsure by about that much, and those from the blank were mostly more negative than the measured ones.", "threshold_shift_of_all_cells_V": {"mean": -0.906, "standard_error": 0.074, "cells": 127, "mean_from_the_stack_with_no_layer": -0.501}, "r2SCAN": {"vacuum_step_hafnia_less_silica_eV": -0.721, "slab_gap_eV": 4.256, "highest_filled_state_shares": {"O": 0.95, "Si": 0.0, "Hf": 0.04, "Sr": 0.0, "Zr": 0.01}, "lowest_empty_state_shares": {"O": 0.66, "Si": 0.25, "Hf": 0.01, "Sr": 0.05, "Zr": 0.04}, "threshold_shift_V": -0.421, "largest_force_left_eV_per_angstrom": 0.117, "dopants": {"Sr": {"effective_coordination_number": 4.68, "oxygen_bond_angstrom": 2.494, "share_of_its_oxygens_on_Si": 0.38, "share_of_its_oxygens_on_Hf": 0.5}, "Zr": {"effective_coordination_number": 4.9, "oxygen_bond_angstrom": 2.063, "share_of_its_oxygens_on_Si": 0.44, "share_of_its_oxygens_on_Hf": 0.32}}, "Si_O_Si_bridges": 41, "oxygens_on_one_Si": 14, "O_O_bonds": 0}, "structure_from_the_learned_potentials": {"cell_angstrom": [10.5, 10.5, 31.0], "elements": "O O O O O O Si O Si Si Si O O O O O Si Si Si O O O O O O Si Si Si O O O Si O O O O Si O O O O Si O O O O Si Si O O Si Si O O Si O O O O O Si Si Si Si O O O Si O O O Si O O Hf O O Hf O Hf O O O Hf O Hf O O O O Hf O Hf Hf Hf Hf O O O O O O Hf O O O Hf O Hf O O O O Hf O O Hf Hf O O O Hf O O Hf O Hf O O O Hf Hf O O O Hf Hf O O O O Hf O O O O Sr O O O Zr Zr Zr O O Sr O O O O Sr O O Sr Zr O Zr O Zr O Sr O O Sr", "tags": "101110011011010001010010011000100001011110010000100011110011111001010101211122122221221112212111211211222111121122221212211221122111221221112221111111111111111111111111111111", "positions_angstrom": [[8.137, 2.666, 9.987], [5.072, 6.774, 6.682], [5.827, 4.0, 9.477], [7.431, 4.506, 11.533], [0.953, 5.068, 14.16], [7.881, 7.636, 6.344], [1.552, 8.604, 6.687], [6.048, 8.6, 10.939], [4.494, 4.965, 9.812], [4.148, 9.952, 6.519], [5.794, 0.668, 10.885], [5.264, 6.332, 10.286], [2.979, 3.093, 6.589], [3.583, 4.316, 10.916], [3.766, 5.393, 8.411], [9.77, 1.144, 8.776], [4.413, 2.364, 6.82], [6.026, 8.809, 12.534], [8.202, 1.289, 9.18], [7.438, 2.763, 17.12], [1.189, 4.68, 8.171], [5.832, 3.13, 6.512], [2.461, 8.441, 11.504], [2.469, 7.542, 7.551], [9.342, 5.638, 5.623], [0.957, 8.295, 10.839], [3.015, 8.462, 13.013], [9.357, 4.074, 6.07], [6.7, 7.83, 8.536], [0.802, 9.751, 7.55], [0.96, 6.903, 9.977], [0.252, 5.694, 9.032], [4.373, 0.968, 5.972], [9.897, 6.681, 8.031], [2.63, 5.498, 6.088], [7.933, 6.833, 10.545], [3.447, 0.871, 8.973], [6.068, 2.206, 11.451], [0.694, 9.719, 10.047], [9.828, 3.48, 15.908], [10.377, 8.349, 12.06], [7.42, 2.819, 6.792], [1.883, 1.278, 8.79], [2.758, 9.935, 13.712], [0.444, 3.66, 5.982], [4.423, 2.023, 8.409], [1.805, 4.212, 6.714], [0.62, 0.262, 8.79], [5.883, 10.483, 12.405], [3.784, 10.035, 8.112], [9.432, 7.019, 6.491], [6.34, 7.835, 6.958], [7.791, 5.051, 15.88], [9.767, 4.984, 10.132], [6.482, 7.33, 10.038], [2.293, 0.495, 16.081], [8.34, 2.939, 5.384], [7.462, 1.465, 7.725], [9.015, 4.812, 18.092], [4.232, 0.571, 10.415], [1.66, 0.246, 14.623], [8.648, 5.538, 11.193], [8.539, 3.903, 16.858], [3.541, 6.37, 7.137], [8.438, 3.956, 7.468], [7.119, 0.312, 9.969], [2.795, 9.296, 5.814], [6.822, 3.393, 10.57], [5.598, 9.187, 6.394], [3.497, 4.973, 14.768], [0.24, 7.899, 5.948], [2.211, 5.921, 14.768], [7.803, 3.122, 23.598], [3.879, 1.391, 21.971], [2.487, 6.792, 21.578], [3.968, 4.958, 18.011], [7.802, 10.123, 23.598], [3.964, 1.368, 24.095], [5.142, 1.332, 17.828], [1.299, 6.617, 25.19], [7.846, 1.37, 25.555], [10.331, 6.619, 23.796], [10.33, 3.119, 23.798], [7.447, 3.285, 21.441], [2.594, 4.868, 25.566], [1.299, 3.117, 25.191], [4.231, 10.073, 19.954], [0.708, 3.41, 20.861], [9.038, 1.299, 21.976], [7.846, 4.869, 25.553], [6.553, 3.116, 25.185], [1.484, 8.675, 21.287], [9.216, 4.868, 24.082], [2.496, 2.911, 21.49], [4.792, 4.899, 19.888], [7.753, 10.253, 21.307], [0.153, 1.367, 25.611], [0.665, 6.293, 21.003], [0.721, 7.879, 18.595], [5.407, 1.366, 25.616], [3.444, 4.841, 21.754], [8.92, 8.352, 21.971], [1.299, 10.116, 25.191], [0.152, 4.869, 25.612], [2.553, 6.621, 23.609], [6.268, 5.063, 21.575], [10.029, 4.85, 19.918], [8.85, 4.928, 21.849], [5.213, 1.469, 19.886], [10.329, 10.117, 23.799], [6.108, 3.326, 19.803], [1.501, 1.024, 21.19], [5.077, 10.117, 23.803], [6.553, 6.616, 25.184], [2.594, 1.371, 25.567], [5.406, 8.366, 25.616], [5.182, 8.306, 19.186], [9.216, 1.368, 24.083], [0.552, 1.569, 18.486], [2.551, 3.122, 23.607], [7.804, 6.621, 23.598], [7.458, 6.701, 21.37], [1.802, 6.436, 16.229], [2.594, 8.37, 25.564], [3.966, 8.367, 24.093], [6.561, 8.544, 20.92], [10.29, 8.151, 20.381], [5.406, 4.867, 25.616], [7.845, 8.369, 25.552], [6.485, 1.413, 21.598], [2.921, 10.088, 21.512], [10.271, 1.573, 20.257], [0.152, 8.366, 25.613], [5.077, 3.117, 23.803], [3.721, 8.134, 17.785], [6.553, 10.116, 25.185], [9.217, 8.367, 24.082], [8.85, 3.064, 20.006], [8.969, 0.577, 16.488], [3.838, 8.32, 22.063], [5.078, 6.616, 23.801], [3.964, 4.867, 24.094], [2.551, 10.123, 23.608], [3.575, 2.913, 19.812], [9.199, 5.827, 12.668], [6.379, 8.997, 17.721], [2.18, 3.015, 17.653], [1.187, 4.984, 18.718], [6.135, 6.452, 19.342], [4.634, 8.308, 13.189], [9.484, 5.327, 14.535], [9.577, 1.5, 14.808], [9.292, 8.754, 13.663], [7.301, 8.316, 13.317], [9.379, 7.239, 15.091], [4.377, 9.734, 16.136], [8.839, 6.736, 19.859], [5.041, 2.606, 14.168], [8.606, 0.189, 13.583], [6.364, 0.42, 15.429], [0.451, 9.976, 17.425], [2.363, 7.293, 13.874], [1.085, 1.649, 14.02], [5.36, 4.044, 16.107], [7.072, 0.701, 17.384], [7.075, 0.48, 19.431], [6.581, 1.534, 13.812], [9.527, 10.042, 19.981], [2.334, 6.559, 18.109], [3.584, 6.748, 19.928], [3.042, 3.369, 12.99], [0.294, 9.848, 14.789], [8.169, 2.732, 14.033], [7.997, 6.988, 17.516]]}, "structure_after_r2SCAN": {"cell_angstrom": [10.5, 10.5, 31.0], "elements": "O O O O O O Si O Si Si Si O O O O O Si Si Si O O O O O O Si Si Si O O O Si O O O O Si O O O O Si O O O O Si Si O O Si Si O O Si O O O O O Si Si Si Si O O O Si O O O Si O O Hf O O Hf O Hf O O O Hf O Hf O O O O Hf O Hf Hf Hf Hf O O O O O O Hf O O O Hf O Hf O O O O Hf O O Hf Hf O O O Hf O O Hf O Hf O O O Hf Hf O O O Hf Hf O O O O Hf O O O O Sr O O O Zr Zr Zr O O Sr O O O O Sr O O Sr Zr O Zr O Zr O Sr O O Sr", "tags": "101110011011010001010010011000100001011110010000100011110011111001010101211122122221221112212111211211222111121122221212211221122111221221112221111111111111111111111111111111", "positions_angstrom": [[8.148, 2.677, 9.967], [5.072, 6.774, 6.682], [5.879, 4.053, 9.427], [7.46, 4.519, 11.527], [1.162, 5.242, 14.234], [7.881, 7.636, 6.344], [1.552, 8.604, 6.687], [6.154, 8.621, 10.954], [4.536, 4.992, 9.799], [4.148, 9.952, 6.519], [5.797, 0.723, 10.888], [5.288, 6.363, 10.284], [2.979, 3.093, 6.589], [3.648, 4.315, 10.895], [3.766, 5.393, 8.411], [9.77, 1.144, 8.776], [4.413, 2.364, 6.82], [6.123, 8.889, 12.538], [8.202, 1.289, 9.18], [7.667, 2.993, 17.153], [1.189, 4.68, 8.171], [5.832, 3.13, 6.512], [2.538, 8.478, 11.428], [2.469, 7.542, 7.551], [9.342, 5.638, 5.623], [1.01, 8.309, 10.83], [3.1, 8.608, 12.94], [9.357, 4.074, 6.07], [6.7, 7.83, 8.536], [0.802, 9.751, 7.55], [0.961, 6.911, 9.972], [0.252, 5.694, 9.032], [4.373, 0.968, 5.972], [9.897, 6.681, 8.031], [2.63, 5.498, 6.088], [7.978, 6.825, 10.533], [3.447, 0.871, 8.973], [6.057, 2.269, 11.411], [0.708, 9.724, 10.035], [9.992, 3.653, 15.84], [10.458, 8.397, 12.066], [7.42, 2.819, 6.792], [1.883, 1.278, 8.79], [2.838, 10.118, 13.539], [0.444, 3.66, 5.982], [4.423, 2.023, 8.409], [1.805, 4.212, 6.714], [0.62, 0.262, 8.79], [5.954, 10.556, 12.401], [3.784, 10.035, 8.112], [9.432, 7.019, 6.491], [6.34, 7.835, 6.958], [8.024, 5.272, 15.914], [9.785, 4.96, 10.115], [6.526, 7.34, 10.05], [2.455, 0.692, 15.948], [8.34, 2.939, 5.384], [7.462, 1.465, 7.725], [9.364, 5.029, 18.058], [4.242, 0.574, 10.412], [1.783, 0.415, 14.512], [8.694, 5.534, 11.197], [8.778, 4.111, 16.876], [3.541, 6.37, 7.137], [8.438, 3.956, 7.468], [7.116, 0.339, 9.975], [2.795, 9.296, 5.814], [6.845, 3.432, 10.541], [5.598, 9.187, 6.394], [3.741, 5.226, 14.665], [0.24, 7.899, 5.948], [2.43, 6.136, 14.762], [8.156, 3.414, 23.603], [4.238, 1.685, 21.964], [2.842, 7.076, 21.584], [4.344, 5.24, 17.994], [8.155, 10.415, 23.604], [4.317, 1.66, 24.1], [5.387, 1.547, 17.86], [1.652, 6.909, 25.195], [8.199, 1.662, 25.56], [10.684, 6.911, 23.801], [10.683, 3.411, 23.803], [7.815, 3.556, 21.454], [2.946, 5.16, 25.571], [1.652, 3.409, 25.196], [4.57, 10.348, 19.979], [1.061, 3.696, 20.867], [9.387, 1.594, 21.974], [8.199, 5.161, 25.558], [6.906, 3.408, 25.19], [1.853, 8.96, 21.226], [9.569, 5.16, 24.088], [2.846, 3.207, 21.507], [5.15, 5.165, 19.891], [8.111, 10.524, 21.306], [0.505, 1.66, 25.616], [1.022, 6.582, 20.993], [1.027, 8.15, 18.561], [5.759, 1.659, 25.621], [3.804, 5.128, 21.765], [9.282, 8.631, 21.966], [1.652, 10.408, 25.196], [0.505, 5.161, 25.617], [2.905, 6.913, 23.614], [6.627, 5.345, 21.58], [10.383, 5.122, 19.906], [9.207, 5.217, 21.849], [5.544, 1.751, 19.938], [10.682, 10.409, 23.804], [6.463, 3.587, 19.834], [1.859, 1.322, 21.203], [5.43, 10.409, 23.808], [6.906, 6.908, 25.189], [2.946, 1.663, 25.572], [5.759, 8.658, 25.621], [5.505, 8.572, 19.234], [9.569, 1.66, 24.088], [0.894, 1.839, 18.488], [2.904, 3.414, 23.613], [8.156, 6.913, 23.603], [7.819, 6.972, 21.384], [2.141, 6.664, 16.244], [2.947, 8.662, 25.57], [4.318, 8.659, 24.098], [6.914, 8.823, 20.936], [10.642, 8.42, 20.371], [5.759, 5.159, 25.621], [8.198, 8.661, 25.558], [6.84, 1.678, 21.612], [3.263, 10.372, 21.524], [10.633, 1.851, 20.273], [0.505, 8.658, 25.618], [5.43, 3.409, 23.808], [4.024, 8.423, 17.825], [6.906, 10.408, 25.19], [9.57, 8.659, 24.088], [9.207, 3.344, 20.012], [9.189, 0.804, 16.465], [4.185, 8.602, 22.064], [5.43, 6.908, 23.806], [4.317, 5.159, 24.1], [2.904, 10.416, 23.614], [3.928, 3.215, 19.827], [9.321, 5.808, 12.636], [6.68, 9.256, 17.744], [2.565, 3.274, 17.707], [1.543, 5.249, 18.721], [6.485, 6.736, 19.353], [4.71, 8.403, 13.145], [9.686, 5.5, 14.537], [9.708, 1.694, 14.758], [9.41, 8.935, 13.655], [7.4, 8.44, 13.347], [9.555, 7.423, 15.048], [4.559, 10.072, 16.225], [9.19, 6.993, 19.848], [5.143, 2.712, 14.186], [8.724, 0.356, 13.545], [6.578, 0.585, 15.44], [0.68, 10.261, 17.416], [2.426, 7.492, 13.847], [1.19, 1.813, 13.906], [5.631, 4.345, 15.989], [7.305, 0.911, 17.407], [7.402, 0.741, 19.437], [6.686, 1.653, 13.8], [9.876, 10.322, 19.987], [2.669, 6.844, 18.124], [3.94, 7.009, 19.929], [3.11, 3.519, 13.037], [0.427, 10.021, 14.74], [8.235, 2.88, 14.034], [8.291, 7.23, 17.544]]}, "run_times": ["melt and quench of 2 cells with the learned potential PET-MAD, 64 runs (174 atoms): 2,868 to 5,263 s each on 4 vCPUs (AMD EPYC, Intel Xeon).", "r²SCAN relaxation, 127 runs (174 atoms): 126 to 1,047 s each on 16 vCPUs (AMD EPYC, Intel Xeon).", "HSE06 single point, 4 runs (174 atoms): 421 to 773 s each on 16 vCPUs (AMD EPYC)."]}